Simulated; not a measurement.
{"formula": "K2ScUSe4", "space_group": "P2/m", "property": "Bader charges", "method": {"name": "r²SCAN+rVV10, with Bader's analysis of the density", "program": "our DFT code", "known_error": "In our tests on over 100 crystals, our DFT code's and VASP's mean charges of an element differed by 0.01 e in the median, and by about 0.3 e at most, in perchlorates, where our DFT code's match a calculation with all the electrons."}, "notes": ["A Bader charge is not an oxidation state: in a salt it's usually smaller, and in an alloy it also counts how the atoms share the space.", "Our own script averages the atoms' charges, and gives any maximum of the density on a bond between two like atoms of a non-metal or metalloid to those atoms.", "Electrons between the atoms, as in an electride, count as an atom's unless the density has a maximum there.", "The values leave out spin–orbit coupling.", "The remaining notes are on the crystal's structure and ground state.", "A partly filled 5f shell has several states in r²SCAN, and a calculation can end in one that is up to 0.1 eV per atom above the lowest, with another gap and another ranking of the magnetic orders.", "The ground state's moments on uranium are the spins alone, without the orbital moments that spin–orbit coupling brings. The real moments on uranium, and their order, may be quite different, or they may vanish.", "r²SCAN puts the filled 5f levels of uranium too high and the empty ones too low, which can close a gap.", "r²SCAN+rVV10 can give a metal moments that are too large, or that the real one lacks, and can choose the wrong order."], "caution": "The crystal's structure or ground state is in some doubt; see the notes after the results.", "values": {"mean_charges_e": {"K": 0.79, "Sc": 1.81, "U": 1.84, "Se": -1.31}, "mean_basin_volumes_Å3": {"K": 21.2, "Sc": 11.5, "U": 22.2, "Se": 37.0}}, "structure": {"cell": {"a": 7.166, "b": 4.147, "c": 7.914, "beta": 107.52}, "sites": [["K", "1a", 0, 0, 0], ["K", "1e", 0.5, 0.5, 0], ["Sc", "1f", 0, 0.5, 0.5], ["U", "1g", 0.5, 0, 0.5], ["Se", "2m", 0.2191, 0, 0.7008], ["Se", "2n", 0.2469, 0.5, 0.2912]], "relaxed_in": "r²SCAN+rVV10", "starting_structure": "a calculated one from the Alexandria database"}, "ground_state": {"method": "r²SCAN+rVV10", "program": "our DFT code", "energy_above_hull_meV_per_atom": 20, "magnetic_order": "antiferromagnetic", "kind_of_order_is_decided_in_this_method": false}, "notes_on_the_results": {"notes": ["The remaining notes are on the crystal's structure and ground state.", "The magnetic order is undecided, since the lowest states are too close to rank with confidence.", "The ground state's bands, in r²SCAN+rVV10, touch or overlap only slightly, and that functional can close a real gap.", "Spin–orbit coupling takes the ground state's density of states at the Fermi level from 0.07 to 0.09 per eV per atom."]}, "run_times": {"this_property": ["Our DFT code, r²SCAN+rVV10 single point with Bader charges (32 atoms, 108 k-points, spin-polarised): 24 min on 32 vCPUs (Intel Xeon)."]}}